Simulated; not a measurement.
{"property": "capture of carriers at a defect's level", "host": "α-Al₂O₃", "formula": "Al2O3", "space_group": "R-3c", "defect": "an interstitial H", "symbol": "H_i", "level": "(+1/0)", "series": ["Capture at the levels of H_i in α-Al₂O₃", "Capture at the (+1/0) level of H_i in α-Al₂O₃, alone and with a neighbouring defect", "Capture at the (+1/0) level of interstitials in α-Al₂O₃", "Capture at the (+1/0) level of interstitial H, in several hosts"], "method": "Every value is calculated by DFT, and not measured, in our plane-wave PAW DFT code. Each is under its method's name: the screened hybrid HSE06; DD-r²SCAN, which is r²SCAN with a share of 1/ε∞ = 0.322 of unscreened exact exchange; the middle-range hybrid HISS; or plain r²SCAN, whose gap is too narrow. The cell has 190 sites, on r²SCAN's lattice, with one mean-value k-point and smooth cutoffs centred on 510 eV (HSE06 and HISS) and 540 eV (DD-r²SCAN and r²SCAN). Each charge's start came from a search of many sites, shapes and spins in r²SCAN and HSE06, on an earlier build. HSE06 relaxed those starts. To find two states that a downhill path joins, one charge's structure is then given the other charge and relaxed. Each method relaxed both states at those spins, and followed each along the line through the minima, with closed shells kept unpolarised. Lower electronic states were searched for at both minima's structures, and not at the other points. The points take a looser SCF tolerance than the default, which moved a test's energy by under 0.2 meV. Where the carrier leaves its orbital on the defect, the difference of the two curves is extended as a straight line. Levels have Kumagai and Oba's correction (Phys. Rev. B 89, 195205), and count from that method's own band edges. The ions beyond the cell are added, as a second vibration that a point charge displaces, to the relaxation energies, Huang–Rhys factors, light, barriers and cross-sections. Cross-sections follow Alkauskas, Yan and Van de Walle (Phys. Rev. B 90, 075202), on each method's anharmonic curves. All take HSE06's electron–phonon coupling with the bands within 26 meV of the edge, uncorrected for the cell's charge, and a point charge's Sommerfeld factor at HSE06's harmonic mean mass. That analysis is by our own code. There is no spin–orbit coupling, dispersion term, vibrational entropy or narrowing of the gap by vibrations.", "lab_check": {"result": "This kind missed most of the marks that were set before it was compared with measurements. Only its levels passed. The figures are HSE06's, mostly for Si, Ge and GaN, and no gate oxide or silicon nitride was checked.", "levels": "Passed in HSE06 and DD-r²SCAN, and missed in the other two. 55 of 57 were found, and missed by 0.13 eV on average (10% of the gap), and by up to 0.67. DD-r²SCAN's missed by 0.13, HISS's by 0.18 and r²SCAN's by 0.28. Differences within a host missed by 0.14 eV, which is 90% of their mean size, though those over 0.2 eV had the right sign in 93% of pairs. The only three in oxides (Ga₂O₃ and ZnO) were all about 0.4 eV too shallow (34 to 71% of their depth). HSE06's gaps of GaN and AlN are 8% too narrow, and the other hybrids' 5 to 16% too wide. Oxides' gaps may be further off.", "relaxation_energies": "Missed. 20 were too large by 0.17 eV on average (53% of the measured mean), as an offset and not a factor, and the other hybrids' were larger still. In GaN about 0.07 eV of that comes from how the measured ones are defined. Changes within a host were good to 28%, and those over 0.1 eV had the right sign in 96% of pairs. Ten phonon energies were 37% too low, largely as they leave out the ions beyond the cell.", "light": "Missed. All 16 energies were too low, by 0.45 eV on average (17%; DD-r²SCAN's missed by 12% and HISS's by 11%) and by up to 1.3 in ZnO, though changes over 0.2 eV within a host all had the right sign. Ten widths in GaN were within 11% on average, but their order was unreliable.", "cross_sections": "Missed badly. 30 of 44 got a value. The 16 that release under three times their relaxation energy were off by a median factor of 10, and by up to 10⁵. The other 14 were off by a median factor of about 6,000, and by up to 10¹⁰ or more, nearly all too low, as were all 7 at attractive centres.", "barriers": "Missed. The cross-sections' own had a value for only 11, which missed by 0.02 eV on average, or as much as their size. Of the 16 classical barriers on the curves, 8 were under 0.1 eV, and the rest were 0.12 to 2.3 eV. So a high barrier or a small cross-section here doesn't show that the real capture is slow."}, "known_error": "A random sample, of 69 levels of 25 defects, was repeated in HSE06 in a cell about twice as large, at one k-point. In gaps over 2 eV the levels moved by 0.3% of the gap on average, the relaxation energies by 1.5% of their mean and the barriers by 5% of theirs. In narrower gaps those were 1.3%, 7% and 27%, the last mostly in a few cases. Cross-sections typically moved under twofold, but at worst by over 10⁵ (in Ge). By the later, fuller set of those repeats, about one in nine distances between the minima, and one in seven Huang–Rhys factors, moved by 10% or more. Searching 26 crossings in all coordinates changed their barriers by about 20% of their mean, and lowered 5 by over 0.1 eV. In a small cell, VASP's HSE06 repeated 172 sums of the two relaxation energies to 0.3% of their mean in the wider gaps, and to 0.5% in the narrower. In one more it ended in another electronic state, and was 55% higher. A barrier that rests on an extended curve is rough. Searching 61 defects again, with three times the random moves, found a lower state at 7 of their 183 stable charges (4%).", "definitions": "Q is the mass-weighted distance along the straight line from the higher charge's minimum (x = 0) to the lower's (x = 1). A charge's relaxation energy is its energy at the other's structure above its own minimum. Its phonon energy is from the cell's curvature along Q about that minimum, and its Huang–Rhys factor counts the phonons in its relaxation. A barrier on the curves is the least classical energy at which the two states meet, with the carrier at its band's edge. Tunnelling or a crossing off the line can make a real activation energy far lower, and a repulsive centre's field adds to it. Marcus's is (released − λ)²/4λ, for the mean relaxation energy λ, where the two are within twofold. A capture is inverted if it releases more than the final charge's relaxation energy. Light's energies are vertical ones, between the level and that band's edge. They're given where they lie in the gap and both charges keep the carrier on the defect, and don't show that it glows. A width is at half height, for a Gaussian. It takes one vibration along the line for all those in the cell, and so is narrower than they would give wherever soft and stiff ones both take part. A cross-section is for direct capture by many phonons alone, into one final structure, and is the coefficient over √(3kT/m), with the density-of-states mass. It leaves out capture through excited or hydrogen-like states, other vibrations, Auger capture and light, so a real one can be far larger. The carrier is taken to be in its band, though many oxides trap holes by themselves. A host's atom between the sites, with an empty site beside it, has sometimes just swung aside by about 1 Å, with its bonds whole. A small v is a vacancy.", "notes_with_values_in_HSE06_unless_they_name_another_method": ["Some of these results are doubtful; see the notes after them."], "band_gap_eV": {"HSE06": 8.11, "DD-r²SCAN": 10.15, "HISS": 9.45, "r²SCAN": 7.15}, "level_above_valence_band_eV": {"HSE06": 6.07, "DD-r²SCAN": 7.11, "HISS": 6.8, "r²SCAN": 5.1}, "distance_between_the_minima_u½Å": {"HSE06": 2.19, "DD-r²SCAN": 2.19, "HISS": 2.19, "r²SCAN": 2.19}, "longest_move_of_an_atom_Å": {"HSE06": 1.0, "DD-r²SCAN": 1.0, "HISS": 1.0, "r²SCAN": 1.0}, "part_of_each_relaxation_energy_from_ions_beyond_the_cell_eV": 0.39, "states": [{"charge": 1, "net_spin_μB": 0, "structure_in_HSE06": "One H lies between the sites, with 1 O at 0.99 Å.", "relaxation_energy_eV": {"HSE06": 4.21, "DD-r²SCAN": 4.56, "HISS": 4.64, "r²SCAN": 3.89}, "phonon_energy_meV": {"HSE06": 164, "DD-r²SCAN": 175, "HISS": 175, "r²SCAN": 160}, "Huang_Rhys_factor": {"HSE06": 27.0, "DD-r²SCAN": 27.0, "HISS": 28.0, "r²SCAN": 25.0}}, {"charge": 0, "net_spin_μB": 1, "structure_in_HSE06": "One H lies between the sites, with 2 Al at 1.93 Å and 6 O at 2.03 Å.", "relaxation_is_a_rough_one_from_an_extended_curve_in": "HSE06, DD-r²SCAN, HISS and r²SCAN", "relaxation_energy_eV": {"HSE06": 4.33, "DD-r²SCAN": 4.61, "HISS": 4.66, "r²SCAN": 4.25}, "phonon_energy_meV": {"HSE06": 73, "DD-r²SCAN": 74, "HISS": 75, "r²SCAN": 73}, "Huang_Rhys_factor": {"HSE06": 58.0, "DD-r²SCAN": 60.0, "HISS": 60.0, "r²SCAN": 56.0}}], "electron_capture": {"reaction": "H_i(+1) + e⁻ → H_i(0)", "centre": "attractive", "energy_released_eV": {"HSE06": 2.04, "DD-r²SCAN": 3.04, "HISS": 2.65, "r²SCAN": 2.06}, "barrier_rests_on_an_extended_curve_in": "HSE06, DD-r²SCAN, HISS and r²SCAN", "Marcus's_barrier_eV": {"HSE06": 0.29, "DD-r²SCAN": 0.13, "HISS": 0.21, "r²SCAN": 0.25}, "absorbed_light_that_frees_the_carrier_eV": {"HSE06": 6.25, "DD-r²SCAN": 7.61, "HISS": 7.29, "r²SCAN": 5.95}, "doubts_on_the_cross_section": "An attractive centre often captures much faster through its hydrogen-like states.", "direct_multiphonon_cross_section_at_300_K_cm²": {"HSE06": 1.4e-18, "DD-r²SCAN": 1.1e-15, "HISS": 4.6e-17, "r²SCAN": 2.4e-18}, "its_range_among_the_hybrids_in_decades": 2.9, "in_HSE06": {"coupling_eV_per_u½Å": 0.058, "coupling_taken_at": "H_i(0)", "Sommerfeld_factor_at_300_K": 10.0, "coefficient_at_300_K_cm³_per_s": 2.7e-11, "cross_section_cm²": {"150 K": 2.3e-18, "450 K": 2.7e-18}, "its_activation_energy_near_300_K_eV": 0.01}}, "hole_capture": {"reaction": "H_i(0) + h⁺ → H_i(+1)", "centre": "neutral", "energy_released_eV": {"HSE06": 6.07, "DD-r²SCAN": 7.11, "HISS": 6.8, "r²SCAN": 5.1}, "barrier_on_the_curves_eV": {"HSE06": "not found, as the level stops moving", "DD-r²SCAN": "not found, as the level stops moving", "HISS": "not found, as the level stops moving", "r²SCAN": "not found, as the level stops moving"}, "Marcus's_barrier_eV": {"HSE06": 0.19, "DD-r²SCAN": 0.35, "HISS": 0.25, "r²SCAN": 0.06}, "emitted_light_eV": {"HSE06": 1.86, "DD-r²SCAN": 2.54, "HISS": 2.16, "r²SCAN": 1.2}, "no_cross_section": "The curves give none."}, "agreement_between_methods": {"the_level_lies": {"in the gap's upper half": "HSE06, DD-r²SCAN, HISS and r²SCAN"}, "the_electron's_capture_is": {"not inverted": "HSE06, DD-r²SCAN, HISS and r²SCAN"}, "the_hole's_capture_is": {"inverted": "HSE06, DD-r²SCAN, HISS and r²SCAN"}, "range_of_λ_among_the_hybrids_as_percent_of_its_mean": 8}, "atoms_in_HSE06": {"orbital_that_takes_the_carrier": "By Löwdin's projections at x = 0.44 and one k-point, which can make like atoms differ, it has 48% on H1 (mostly s), 19% on O1 (mostly p) and 7% on O2 (mostly p), and 1% on the half of the atoms that is furthest from the defect.", "bonds_and_near_distances_that_change_most_Å_from_+1_to_0": ["O1–H1 0.991 → 2.028", "Al4–O1 2.194 → 1.945", "Al1–O1 2.175 → 1.983", "O2–Al5 2.074 → 1.945", "Al2–O6 1.850 → 1.966", "O7–Al3 1.881 → 1.964"], "columns": "atom | place at x = 0, in Å from the defect's middle | move to x = 1, in Å | moments at x = 0 and 1, in μB | Bader charges likewise", "nearest_atoms": ["H1 | 0.00 0.00 0.00 | 0.93 -0.29 -0.26 | 0.00 0.41 | 0.62 -0.08", "O1 | -0.59 -0.26 0.75 | -0.18 0.08 0.10 | 0.00 0.06 | -1.55 -1.71", "O2 | 0.16 1.14 -1.28 | 0.01 0.10 -0.08 | 0.00 0.06 | -1.70 -1.71", "Al1 | -1.56 1.17 -0.56 | 0.10 -0.07 0.07 | 0.00 0.01 | 2.58 2.59", "Al2 | 1.04 -0.32 1.80 | -0.11 0.03 -0.12 | 0.00 0.06 | 2.59 2.58", "O3 | 0.01 -1.67 -1.35 | -0.01 -0.03 -0.02 | 0.00 0.06 | -1.72 -1.71", "O4 | 1.84 1.07 0.84 | 0.03 0.06 0.01 | 0.00 0.06 | -1.72 -1.71", "Al3 | -1.49 -1.75 -0.07 | 0.02 0.08 0.05 | 0.00 0.01 | 2.59 2.59", "O5 | 1.67 -1.77 0.84 | 0.01 -0.03 0.01 | 0.00 0.06 | -1.72 -1.71", "Al4 | -1.45 1.16 2.19 | 0.00 -0.07 -0.04 | 0.00 0.00 | 2.59 2.59", "Al5 | 0.93 2.47 -2.67 | -0.01 -0.01 0.00 | 0.00 0.00 | 2.59 2.59", "O6 | 2.42 -0.28 3.03 | -0.03 -0.01 -0.04 | 0.00 0.00 | -1.73 -1.73", "O7 | -2.19 -2.93 -1.35 | 0.00 0.00 0.01 | 0.00 0.00 | -1.73 -1.72"]}, "curves_in_HSE06": {"columns": "x | Q in u½Å | the cell's energy in eV above its own minimum, of H_i(+1) | of H_i(0). Brackets mark a point that the curve leaves out, as one charge's electrons are changing their state there or before it, and a dash one that wasn't obtained.", "points": ["-0.37 | -0.81 | 2.514 | (4.663)", "-0.27 | -0.59 | 1.385 | (3.538)", "-0.18 | -0.40 | 0.612 | (2.765)", "-0.10 | -0.23 | 0.190 | (2.340)", "0.00 | 0.00 | 0.000 | (2.135)", "0.11 | 0.24 | 0.177 | (2.233)", "0.22 | 0.49 | 0.607 | (2.152)", "0.33 | 0.73 | 1.162 | 1.637", "0.44 | 0.98 | 1.747 | 1.101", "0.56 | 1.22 | 2.302 | 0.673", "0.67 | 1.46 | 2.795 | 0.362", "0.78 | 1.71 | 3.210 | 0.155", "0.89 | 1.95 | 3.547 | 0.038", "1.00 | 2.19 | 3.811 | 0.000", "1.21 | 2.67 | 4.166 | 0.135", "1.45 | 3.19 | 4.432 | 0.611", "1.68 | 3.68 | 4.675 | 1.427", "1.89 | 4.16 | 5.023 | 2.615"]}, "host_crystal": {"primitive_cell_Å": ["-4.7596 0.0000 0.0000", "2.3798 -4.1219 0.0000", "-2.3798 1.3740 4.3321"], "supercell_matrix": [[-2, -3, -1], [0, 2, -1], [3, 0, -1]], "nearest_image_Å": 12.7, "means_over_directions_in_r²SCAN": {"optical_permittivity": 3.1, "static_permittivity": 10.1, "mean_longitudinal_optical_phonon_meV": 108}, "masses_of_one_band_and_valley_in_HSE06": {"electron": {"density_of_states": 0.38, "harmonic_mean": 0.38}, "hole": {"density_of_states": 2.1, "harmonic_mean": 0.9}}}, "notes_on_the_results": {"notes_with_values_in_HSE06_unless_they_name_another_method": ["H_i(0) is never the lowest charge (a negative U), by at least 0.58 eV: +1 and -1 are equal at 5.49 eV from the valence band's edge.", "When the lowest H_i(+1) was given an electron, a carrier stayed spread over the cell as it relaxed.", "In HSE06, DD-r²SCAN, HISS and r²SCAN the level stops moving along the line before it reaches the valence band. An excited state, which an extended curve may follow, or other motions could still take it there, so this doesn't show that holes are captured slowly.", "In HSE06, DD-r²SCAN, HISS and r²SCAN an atom moves by over 0.6 Å, so one straight vibration describes the change only roughly."]}, "run_times": ["HSE06 relaxation and search for lower electronic states in our DFT code, 4 runs (191 atoms): 22 to 23 s each on one H200.", "HSE06 in our DFT code: both charges' relaxations, the points of both curves, and the searches for lower electronic states (191 atoms): 174 s on one H200.", "HSE06 relaxation of the perfect supercell, and band edges in the primitive cell, in our DFT code (190 atoms): 22 s on one H200.", "HSE06 electron–phonon couplings with the band edges in our DFT code (191 atoms): 73 s on one H200.", "DD-r²SCAN in our DFT code: both charges' relaxations, the points of both curves, and the searches for lower electronic states (191 atoms): 234 s on one H200.", "DD-r²SCAN relaxation of the perfect supercell, and band edges in the primitive cell, in our DFT code (190 atoms): 14 s on one H200.", "HISS in our DFT code: both charges' relaxations, the points of both curves, and the searches for lower electronic states (191 atoms): 317 s on one H200.", "HISS relaxation of the perfect supercell, and band edges in the primitive cell, in our DFT code (190 atoms): 28 s on one H200.", "r²SCAN in our DFT code: both charges' relaxations, the points of both curves, and the searches for lower electronic states (191 atoms): 390 s on 32 vCPUs (AMD EPYC).", "r²SCAN relaxation of the perfect supercell, and band edges in the primitive cell, in our DFT code (190 atoms): 12 s on 32 vCPUs (AMD EPYC)."]}